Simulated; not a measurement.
{"formula": "Cr4O2SeS", "space_group": "Pm", "property": "relaxed structure and formation energy", "method": {"name": "r²SCAN", "program": "dft", "known_error": "On compounds other than oxides and halides in our tests, it missed measured formation enthalpies by 0.06 eV per atom and volumes by 1.6% on average. Its competing phases and elements may have used any of our builds. Put on one zero, their energies agreed within 0.13 meV per atom in nine of ten, but about one magnetic run in fifty ended in another state."}, "notes": ["A learned potential took the relaxation's first steps, and DFT finished it. No distortion of lower symmetry was looked for, except any that an order of spins or orbitals brings, so the crystal may be unstable against one.", "The hull is built from a list of measured and predicted phases of these elements, in the same method. Most of those were relaxed by a learned potential and then loosely by DFT, which in a few left the potential's cell as it was.", "In our tests the cohesive energies of 22 transition metals missed by 0.4 eV per atom on average, and a compound carries its elements' errors in proportion.", "A label such as Cr1 counts that element's sites, in the structure's order.", "Our list of phases has no other structure of this formula, so none was compared.", "Its gap is called direct or indirect in the zone of the magnetic cell, which is twice as large as the crystal's primitive cell and folds its bands.", "r²SCAN can choose the wrong magnetic order, or give one to a crystal that really has none.", "r²SCAN puts the magnetic metals Cr, Fe and Co too low in energy beside many of their compounds, so this crystal's energy above the hull may be too high."], "caution": "Some of these results are doubtful; see the notes after them.", "values": {"formation_energy_eV_per_atom": -1.258, "energy_above_hull_meV_per_atom": 161, "cohesive_energy_eV_per_atom": 4.4, "band_gap_eV": 0.67, "gap_is_direct": false, "least_direct_gap_eV": 0.75, "density_g_per_cm3": 4.94, "volume_Å3_per_atom": 14.76, "magnetic_order": "antiferromagnetic", "kind_of_order_is_decided_in_this_method": true, "net_moment_μB_per_formula_unit": 0.0, "dimensions_of_bonding": 3, "is_polar": true, "nearest_neighbours_Å": {"Cr–O": 1.98, "Cr–S": 2.44, "Cr–Se": 2.52}, "neighbours": {"Cr1": "2 O at 2.01 and 2.05 Å (109° apart), 2 Se at 2.52 and 2.53 Å and 2 S at 3.24 Å", "Cr2": "2 O at 2.05 and 2.08 Å (106° apart), 2 S at 2.44 and 2.47 Å and 2 Se at 3.26 Å", "Cr3": "2 O at 1.98 Å (177° apart), 2 S at 2.53 and 2.83 Å and 2 Se at 2.61 and 2.85 Å [CrO₂S₂Se₂ octahedron, uneven bonds, angles 74 to 106°]", "O1 and O2": "4 Cr at 1.98 to 2.08 Å", "Se": "8 Cr (6 at 2.52 to 2.85 and 2 at 3.26 Å)", "S": "8 Cr (6 at 2.44 to 2.83 and 2 at 3.24 Å)"}, "shortest_distances_of_other_pairs_Å": {"Cr–Cr": 3.03}, "lowest_mixture_of_other_formulas": [{"formula": "Cr2O3", "space_group": "R-3c", "share_of_atoms": 0.417, "formation_energy_eV_per_atom": -2.435, "structure_is_from": "the Materials Project"}, {"formula": "Cr5S6", "space_group": "P-31c", "share_of_atoms": 0.229, "formation_energy_eV_per_atom": -0.976, "structure_is_from": "the Materials Project"}, {"formula": "Cr3Se4", "space_group": "C2/m", "share_of_atoms": 0.219, "formation_energy_eV_per_atom": -0.826, "structure_is_from": "the Materials Project"}, {"formula": "Cr", "share_of_atoms": 0.135}], "energy_above_that_mixture_meV_per_atom": 161}, "structure": {"cell": {"a": 3.296, "b": 6.18, "c": 5.973, "beta": 104.03}, "sites": [["Cr", "1a", 0, 0, 0], ["Cr", "1b", 0.3632, 0.5, 0.8458], ["Cr", "2c", 0.6787, 0.2546, 0.4116], ["O", "1a", 0.5979, 0, 0.2042], ["O", "1b", 0.7625, 0.5, 0.6315], ["Se", "1a", 0.3524, 0, 0.6696], ["S", "1b", 0.9935, 0.5, 0.16]], "relaxed_in": "r²SCAN", "before_relaxation": {"source": "a calculated one from the Open Quantum Materials Database", "space_group": "Amm2", "cell": {"a": 6.231, "b": 3.378, "c": 11.92}, "sites": [["Cr", "2a", 0, 0, 0], ["Cr", "2b", 0.5, 0, 0.4215], ["Cr", "4c", 0.2543, 0, 0.7065], ["O", "2a", 0, 0, 0.6017], ["O", "2b", 0.5, 0, 0.8165], ["Se", "2a", 0, 0, 0.3359], ["S", "2b", 0.5, 0, 0.0778]]}}, "notes_on_the_results": {"notes": ["The crystal's relaxation began in space group Amm2 with 8 atoms in the primitive cell, and didn't keep that symmetry.", "Through their 2 O, 2 Se and 2 S, Cr1 and Cr2 each share edges with 12 Cr, and corners with 10 Cr (Cr–Se/S–Cr 127 to 146°). Through its 2 O, 2 Se and 2 S, Cr3 shares faces with 2 Cr, edges with 8 Cr, and corners with 12 Cr (Cr–S/Se–Cr 113 to 146°).", "The formation energy is relative to antiferromagnetic bcc Cr, O₂ molecules, trigonal Se and orthorhombic S₈.", "Without a U, the gap in r²SCAN of a compound with moments on an open d shell can be several times too narrow."]}, "run_times": {"relaxation_and_ground_state": ["The learned potential PET-OMat, first guess at the structure, which DFT may not use (8 atoms): 8 s on 4 vCPUs (AMD EPYC).", "r²SCAN single point, 5 runs (8 atoms, spin-polarised): from 15 s (80 k-points) to 30 s (400 k-points, light settings) on 4 vCPUs (AMD EPYC), summing to 2.1 min.", "r²SCAN single point, 17 runs (spin-polarised): from 7 s (8 atoms, 400 k-points, light settings) to 24 s (16 atoms, 200 k-points, light settings) on 16 vCPUs (AMD EPYC), summing to 4.7 min.", "r²SCAN relaxation, 5 runs (spin-polarised): from 13 s (8 atoms, 160 k-points, 7 steps) to 40 s (16 atoms, 160 k-points, 6 steps) on 16 vCPUs (AMD EPYC), summing to 1.9 min.", "r²SCAN single point with band energies, 3 runs (16 atoms, 160 k-points, spin-polarised): from 18 s (bands at 17 k-points) to 56 s (bands at 182 k-points) on 16 vCPUs (AMD EPYC), summing to 97 s.", "Together these used 2.3 vCPU-hours."]}}